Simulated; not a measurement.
{"formula": "C6H10GdN3O11P2", "space_group": "C2/c", "property": "magnetic ground state among collinear orders", "method": {"name": "r²SCAN+rVV10", "program": "dft", "known_error": "On compounds whose moments are Gd's in our tests, it told rightly whether a magnet has a net moment or is an antiferromagnet in 74 of 88, and gave a net moment to 14 of the 68 antiferromagnets. Its competing phases and elements may have used any of our builds. Put on one zero, their energies agreed within 0.13 meV per atom in nine of ten, but about one magnetic run in fifty ended in another state."}, "notes": ["The moments are spins alone, and a site's is that within a sphere whose radius is about 0.4 of its atom's shortest bond.", "This is the lowest state found from nine collinear starts.", "The gap in r²SCAN+rVV10 is typically 20 to 30% too narrow, by our tests."], "caution": "Some of these results are doubtful; see the notes after them.", "values": {"magnetic_order": "ferromagnetic", "kind_of_order_is_decided_in_this_method": false, "net_moment_μB_per_formula_unit": 7.0, "magnetisation_T": 0.24, "site_moments_μB": {"Gd": 6.87}}, "structure": {"cell": {"a": 13.586, "b": 10.675, "c": 9.944, "beta": 107.94}, "sites": [["Gd", "4e", 0, 0.1365, 0.25], ["C", "8f", 0.1414, 0.237, 0.9252], ["C", "8f", 0.1785, 0.2548, 0.6972], ["C", "8f", 0.182, 0.2365, 0.083], ["P", "8f", 0.1539, 0.0989, 0.6198], ["O", "4e", 0, 0.5378, 0.25], ["O", "8f", 0.0638, 0.361, 0.3471], ["O", "8f", 0.0772, 0.0336, 0.6764], ["O", "8f", 0.1176, 0.2243, 0.1477], ["O", "8f", 0.127, 0.1139, 0.4621], ["O", "8f", 0.239, 0.4729, 0.3206], ["N", "4e", 0, 0.4227, 0.25], ["N", "8f", 0.2177, 0.2501, 0.8512], ["H", "8f", 0.0866, 0.315, 0.8952], ["H", "8f", 0.0975, 0.1501, 0.8927], ["H", "8f", 0.1071, 0.3096, 0.6658], ["H", "8f", 0.1829, 0.4354, 0.3502], ["H", "8f", 0.2349, 0.3027, 0.6576]], "relaxed_in": "r²SCAN+rVV10", "starting_structure": "a measured one from the Crystallography Open Database"}, "ground_state": {"method": "r²SCAN+rVV10", "program": "dft", "energy_above_hull_meV_per_atom": 302}, "notes_on_the_results": {"notes": ["The lowest orders that were compared lie within 1 meV per magnetic atom of each other, so in this method the crystal would order only below about 10 K, if at all, unless other pairs of spins couple more strongly.", "The magnetic order is undecided, since the lowest states are too close to rank with confidence. One of them has opposed spins and no net moment, and the values are for another."]}}